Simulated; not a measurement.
{"formula": "Ag2Zn7Al2", "space_group": "C2/m", "property": "Bader charges", "method": {"name": "r²SCAN, with Bader's analysis of the density", "program": "our DFT code", "known_error": "In our tests on over 100 crystals, our DFT code's and VASP's mean charges of an element differed by 0.01 e in the median, and by about 0.3 e at most, in perchlorates, where our DFT code's match a calculation with all the electrons."}, "notes": ["Sites are numbered by element in the order of the structure's list, and are given only where an element's atoms differ by 0.05 e or more.", "A Bader charge is not an oxidation state: in a salt it's usually smaller, and in an alloy it also counts how the atoms share the space.", "Our own script averages the atoms' charges, and gives any maximum of the density on a bond between two like atoms of a non-metal or metalloid to those atoms.", "Electrons between the atoms, as in an electride, count as an atom's unless the density has a maximum there."], "structure": {"cell": {"a": 6.542, "b": 8.333, "c": 6.555, "beta": 104.27}, "sites": [["Ag", "4i", 0.3945, 0, 0.1899], ["Zn", "2a", 0, 0, 0], ["Zn", "4i", 0.2024, 0, 0.5385], ["Zn", "8j", 0.1758, 0.2751, 0.1598], ["Al", "4h", 0, 0.274, 0.5]], "relaxed_in": "r²SCAN", "starting_structure": "a calculated one from the Alexandria database"}, "values": {"mean_charges_e": {"Ag": -0.63, "Zn": -0.1, "Al": 0.97}, "charges_of_unlike_sites_e": {"Zn1": 0.16, "Zn2": -0.32, "Zn3": -0.05}, "mean_basin_volumes_Å3": {"Ag": 19.0, "Zn": 15.9, "Al": 11.7}}, "ground_state": {"method": "r²SCAN", "program": "our DFT code", "energy_above_hull_meV_per_atom": 68, "magnetic_order": "none"}, "run_times": {"this_property": ["Our DFT code, r²SCAN single point with Bader charges (11 atoms, 480 k-points): 15 s on 16 vCPUs (AMD EPYC)."]}}